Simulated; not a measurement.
{"material": "amorphous Al₇₆Si₂₄ oxynitride with 20% N", "family": "silicate glasses and oxynitrides", "design": {"base": "Al", "second": "Si", "second_percent": 24, "third": null, "third_percent": 0, "fourth": null, "fourth_percent": 0, "nitrogen": 20}, "nominal_atomic_percent": {"Al": 30.74, "N": 11.91, "O": 47.65, "Si": 9.71}, "method": "One cell of this glass, which learned potentials quenched from the melt and DFT then relaxed. One cell's values scatter about the glass's. Springs kept the hot anions from pairing. So fast a quench leaves more disorder than a real glass has, and the composition may really crystallise or unmix. VASP then calculated the cells in r²SCAN+rVV10 at one k-point, without spin. A cell counts as relaxed if no force is over 0.15 eV/Å. A learned potential proposes how the ions follow a strain or a field, and directions in which it slides are pinned. That can leave one cell's modulus a fifth too high. The moduli are Voigt's averages, an upper bound. Neighbours are counted within 1.32 times the cation's usual distance to its three nearest anions, and their means are over the cations. The mean bond length averages each kind of bond's median. The formation energy is from the elements' crystals and molecules, whose runs had their own cutoff and k-meshes, with no correction. The electrons' responses are plain r²SCAN's. The spectrum is of independent electrons on a finer mesh, with the empty bands raised by HSE06's shift. Tauc's line is fitted where α is 30,000 to 200,000 per cm, and no gap is given where it ends well below the cells' lowest transitions. The index is at 633 nm, from ε∞ in a finite field, with that spectrum's dispersion.", "check_against_measurements": {"summary": "Against measurements on dense films and bulk glasses of oxides and oxynitrides, this method's mean error, and its root-mean-square error in a change, were: density 1% low and 5% (45 cases); Young's modulus 18% low and 21% (29 cases); index 1% high and 3% (34 cases); dielectric constant κ 3% low and 37% (76 cases); Tauc gap 13% low and 23% (31 cases, and 1 with no value). Over amorphous materials of all sorts, they were 1% high and 2% for 50 bond lengths, and 1% high and 13% for 53 coordination numbers. No formation energy or thermal conductivity was compared.", "properties": {"density": {"bar": "met", "least_change_taken_as_resolved": "12%"}, "Young's modulus": {"bar": "missed, with an error in a change of 21% (23% among films), against a bar of 11% and 64% for predicting no change", "least_change_taken_as_resolved": "26%"}, "refractive index": {"bar": "missed, with an error in a change of 4.1% among films, against a bar of 3.5% and 19% for predicting no change", "least_change_taken_as_resolved": "7%"}, "dielectric constant κ": {"bar": "missed, with an error in a change of 37% (45% among films), against a bar of 15% and 90% for predicting no change", "least_change_taken_as_resolved": "57%"}, "Tauc gap": {"bar": "missed, with an error in a change of 23%, against a bar of 9% and 39% for predicting no change", "least_change_taken_as_resolved": "26%"}, "mean bond length": {"bar": "missed, with an error in a change of 2.7% among films, against a bar of 2% and 22% for predicting no change", "least_change_taken_as_resolved": "4%"}, "mean coordination number": {"bar": "missed, with an error in a change of 13% (15% among films), against a bar of 10% and 69% for predicting no change", "least_change_taken_as_resolved": "17%"}}}, "atoms_in_the_cell": {"Al": 32, "N": 12, "O": 48, "Si": 9}, "density_g_per_cm3": 2.981, "youngs_modulus_gpa": 140.421, "mean_coordination": 4.39, "mean_bond_length_angstrom": 1.8, "formation_energy_ev_per_atom": -2.746, "static_dielectric_constant": 7.973, "refractive_index": 1.715, "tauc_gap_ev": 5.42, "bulk_modulus_gpa": 107.327, "shear_modulus_gpa": 54.769, "electronic_dielectric_constant": 2.889, "hse06_gap_between_levels_at_gamma_ev": 4.608, "failures": [], "structure_from_the_learned_potential": {"cubic_cell_side_angstrom": 10.479, "positions_angstrom": {"Al": [[1.144, 10.231, 4.096], [8.521, 5.24, 7.608], [1.775, 3.304, 9.19], [8.948, 7.915, 7.706], [6.721, 8.623, 1.287], [7.013, 0.641, 3.338], [9.919, 2.188, 3.516], [6.071, 3.93, 5.664], [6.53, 5.172, 2.526], [9.624, 5.378, 2.792], [3.369, 4.701, 1.597], [2.232, 7.716, 3.167], [3.158, 3.551, 6.743], [1.21, 4.05, 3.841], [10.385, 9.872, 1.77], [3.984, 10.095, 7.651], [6.608, 9.076, 5.797], [8.921, 6.908, 0.246], [5.176, 1.98, 0.769], [0.082, 4.007, 0.753], [4.307, 10.155, 2.7], [8.072, 1.435, 5.789], [4.366, 1.024, 5.308], [5.665, 2.282, 7.762], [4.1, 7.128, 1.314], [4.125, 5.641, 8.807], [4.737, 9.588, 10.215], [4.313, 3.09, 3.529], [0.944, 8.869, 6.777], [0.137, 5.931, 5.879], [1.53, 6.187, 0.411], [9.053, 2.458, 8.833]], "N": [[10.164, 5.822, 0.972], [3.022, 10.344, 4.236], [8.014, 5.693, 3.599], [9.313, 1.966, 7.082], [3.046, 7.525, 4.84], [1.08, 10.166, 0.307], [4.924, 9.727, 5.923], [7.036, 9.887, 10.339], [4.096, 0.424, 0.924], [9.056, 6.836, 6.239], [0.489, 2.769, 4.912], [10.299, 3.627, 2.486]], "O": [[5.733, 4.12, 3.946], [4.897, 5.792, 2.105], [5.228, 8.111, 0.442], [0.405, 5.68, 4.141], [7.477, 10.37, 5.033], [4.437, 3.223, 1.677], [0.289, 9.768, 5.515], [3.853, 6.7, 7.409], [6.101, 9.606, 2.664], [0.313, 0.756, 2.927], [4.976, 3.879, 7.066], [2.494, 1.945, 9.954], [6.641, 7.479, 5.197], [6.93, 1.03, 8.162], [5.801, 5.422, 9.264], [8.689, 6.619, 8.895], [2.62, 9.364, 6.791], [1.552, 2.744, 7.382], [9.672, 8.562, 0.311], [0.828, 8.783, 2.95], [3.56, 8.537, 2.296], [6.742, 1.497, 1.549], [7.569, 7.154, 1.284], [3.692, 2.659, 5.184], [1.25, 7.079, 6.674], [7.904, 3.937, 8.813], [1.405, 7.523, 9.783], [8.257, 1.887, 4.009], [7.611, 9.057, 7.505], [10.099, 4.527, 6.911], [3.463, 6.107, 10.425], [8.604, 10.359, 1.95], [7.304, 5.079, 6.22], [2.34, 6.39, 2.01], [3.182, 9.924, 9.282], [8.785, 1.521, 10.258], [3.007, 4.319, 8.463], [2.415, 4.987, 5.853], [4.205, 1.34, 7.309], [10.385, 8.944, 8.254], [1.851, 4.337, 0.43], [7.062, 4.369, 0.962], [2.8, 4.042, 3.168], [5.182, 1.278, 3.648], [10.466, 3.336, 9.568], [5.713, 2.78, 9.671], [6.524, 2.278, 6.079], [5.361, 9.416, 8.546]], "Si": [[2.555, 0.456, 10.455], [2.805, 6.527, 6.212], [7.863, 0.642, 0.701], [7.781, 6.35, 5.14], [3.475, 9.084, 5.313], [6.608, 4.22, 9.907], [6.878, 10.001, 8.66], [0.52, 8.843, 9.87], [0.144, 2.88, 6.519]]}}, "structure_relaxed_by_dft": {"cubic_cell_side_angstrom": 10.456, "positions_angstrom": {"Al": [[1.135, 10.223, 4.08], [8.51, 5.224, 7.584], [1.771, 3.307, 9.171], [8.918, 7.893, 7.691], [6.703, 8.596, 1.293], [6.999, 0.636, 3.328], [9.897, 2.186, 3.497], [6.054, 3.919, 5.649], [6.52, 5.163, 2.527], [9.614, 5.379, 2.776], [3.358, 4.689, 1.591], [2.21, 7.685, 3.165], [3.15, 3.547, 6.733], [1.203, 4.036, 3.831], [10.348, 9.834, 1.764], [3.97, 10.075, 7.631], [6.594, 9.049, 5.781], [8.903, 6.888, 0.242], [5.162, 1.973, 0.763], [0.086, 4.001, 0.746], [4.292, 10.127, 2.701], [8.058, 1.431, 5.772], [4.379, 1.04, 5.311], [5.654, 2.285, 7.75], [4.084, 7.111, 1.315], [4.12, 5.639, 8.789], [4.714, 9.557, 10.187], [4.303, 3.082, 3.516], [0.934, 8.862, 6.758], [0.162, 5.899, 5.873], [1.532, 6.172, 0.399], [9.029, 2.446, 8.813]], "N": [[10.156, 5.816, 0.968], [3.013, 10.336, 4.217], [8.005, 5.682, 3.588], [9.292, 1.95, 7.066], [3.045, 7.513, 4.829], [1.069, 10.151, 0.306], [4.913, 9.714, 5.912], [7.016, 9.858, 10.32], [4.08, 0.421, 0.926], [9.045, 6.81, 6.227], [0.501, 2.744, 4.897], [10.28, 3.627, 2.479]], "O": [[5.722, 4.116, 3.937], [4.889, 5.778, 2.103], [5.213, 8.089, 0.443], [0.415, 5.675, 4.129], [7.465, 10.34, 5.02], [4.429, 3.217, 1.667], [0.274, 9.762, 5.495], [3.852, 6.706, 7.399], [6.077, 9.579, 2.664], [0.31, 0.758, 2.896], [4.966, 3.879, 7.056], [2.494, 1.946, 9.924], [6.619, 7.449, 5.198], [6.918, 1.037, 8.153], [5.797, 5.423, 9.242], [8.679, 6.595, 8.879], [2.606, 9.355, 6.767], [1.561, 2.727, 7.369], [9.65, 8.545, 0.313], [0.813, 8.758, 2.948], [3.539, 8.516, 2.295], [6.725, 1.494, 1.544], [7.552, 7.128, 1.277], [3.693, 2.668, 5.177], [1.248, 7.076, 6.67], [7.881, 3.922, 8.791], [1.398, 7.507, 9.749], [8.237, 1.885, 3.992], [7.587, 9.032, 7.485], [10.088, 4.506, 6.899], [3.456, 6.094, 10.4], [8.568, 10.316, 1.961], [7.297, 5.051, 6.204], [2.338, 6.368, 2.005], [3.162, 9.898, 9.257], [8.784, 1.502, 10.239], [2.994, 4.327, 8.443], [2.39, 4.984, 5.857], [4.196, 1.344, 7.304], [10.353, 8.929, 8.232], [1.853, 4.321, 0.429], [7.057, 4.351, 0.964], [2.792, 4.029, 3.164], [5.177, 1.281, 3.642], [10.441, 3.339, 9.537], [5.691, 2.779, 9.649], [6.498, 2.261, 6.06], [5.343, 9.401, 8.525]], "Si": [[2.545, 0.461, 10.433], [2.8, 6.526, 6.205], [7.847, 0.634, 0.703], [7.771, 6.329, 5.125], [3.469, 9.078, 5.293], [6.597, 4.213, 9.886], [6.861, 9.981, 8.643], [0.519, 8.831, 9.843], [0.15, 2.853, 6.503]]}}, "run_times": ["melt and quench on the learned potential PET-MAD-S 1.6 (with VASP's single points, to correct its pressure), 6 runs (99 to 104 atoms): 5,700 to 6,397 s each on 4 vCPUs (AMD EPYC).", "r²SCAN+rVV10 relaxation in VASP, 6 runs (99 to 104 atoms): 204 to 661 s each on 16 vCPUs (AMD EPYC).", "r²SCAN response to a field in VASP, 4 runs (99 to 104 atoms): 556 to 803 s each on 16 vCPUs (AMD EPYC).", "r²SCAN+rVV10 force constants in VASP, 4 runs (99 to 104 atoms): 377 to 669 s each on 16 vCPUs (AMD EPYC).", "r²SCAN+rVV10 elastic constants in VASP, 6 runs (99 to 104 atoms): 585 to 986 s each on 16 vCPUs (AMD EPYC).", "HSE06 levels in VASP, 4 runs (99 to 104 atoms): 108 to 123 s each on 16 vCPUs (AMD EPYC).", "r²SCAN optical spectrum in VASP, 4 runs (99 to 104 atoms): 339 to 386 s each on 16 vCPUs (AMD EPYC, Intel Xeon)."]}